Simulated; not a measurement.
{"property": "binding of a point defect to a dislocation", "host": "SiC", "host_structure": "4H", "dislocation": "Frank partial of vacancy type", "burgers_vector": "1/4[0001], 2.52 Å long", "line": "⟨11-20⟩", "fault_plane": "(0001)", "core": "Si core", "form": "a bonding that a classical potential proposed, split or spread over 6 Å", "defect": "In in place of Si", "series": ["Substitutes for Si, and its vacancy, at the Frank partial of vacancy type (Si core) in 4H-SiC, by defect", "In in place of Si at the dislocations of 4H-SiC, by dislocation"], "definition": "The defect's energy in the perfect crystal less that at its best place found at the core, each over the same cell without it, so that a positive value means attraction. The defect is defined by the atoms added and removed, and may take any shape. The main value has the Fermi level at the middle of each method's own gap, and on each side the charge that HSE06 makes stable there, among those found. The cores' own bands keep their filling.", "cell": "A periodic cell of 720 atoms, 12.3 Å long along the line, has two straight dislocations of opposite sign, joined by a ribbon of Frank stacking fault. Each lies 16 Å from the nearest other, and the cell was strained to cancel its mean stress, except along the line. The two cores are chemically unlike. One dislocation takes the defect.", "method": "Plane-wave PAW DFT in our DFT code, at 0 K, with no vibrations or spin–orbit coupling. Every run has a cutoff of 330 eV (the middle of its fade, and below the program's default for many elements) and Gaussian smearing of 0.01 eV. r²SCAN relaxed the structures, at its own lattice. The values in HSE06 and a dielectric-dependent r²SCAN hybrid (15.1% exact exchange, which is 1/ε∞ in r²SCAN) are single points on those. Each supercell's energy follows our DFT code's search for lower electronic states, magnetic ones included. The reference is a perfect supercell of 768 atoms with the same length along the line. Forces are under 0.02 eV/Å, at the k-point (¼, ¼, ¼). Charged cells have Kumagai and Oba's correction, with r²SCAN's static permittivity (a mean of 10.0), and the two cells are aligned by the potential at the atoms farthest from the cores. A charge counts only where our own test finds its carriers bound to the defect, and not spread through the cell or along a core. A carrier that only a hybrid's own relaxation would trap is missed.", "search": "At the core the learned potential PET-MAD made 58 relaxations, from unlike sites and from random leaps. At each charge of the main search another learned potential relaxed 38 starts. DFT relaxed 22 structures: the lowest of those and some sites picked for their strain or bonding, and at other charges its own lowest and some with a bond opened. The perfect crystal was searched likewise, with 12 in DFT.", "known_errors": "This kind of calculation missed its small check against measurements. In Si, r²SCAN binds neutral O 44% and neutral B 90% more strongly than measured, and neutral Au 53% more weakly, though measurements average over sites. A weaker check of sites, mostly against images of nitride alloys, passed with 9 of 10: in eight cases in GaN, AlN and diamond (four from one experiment) r²SCAN puts the solute on the observed side of the core, as its size alone would, and in GaN it picks the dislocation that gathers more Al, but not the one that gathers more Mg. Binding energies in other hosts, and the charge levels, are unchecked. In 15 repeats, a cell with 1.8 times the atoms changed r²SCAN's binding by 0.025 eV (3%) on average, and by up to 0.08 eV (20%) for a charged dopant in GaAs. In 5, a longer line changed it by 0.016 eV (1%) on average. In 29 random cases, two searches from different seeds, one twice as wide and neither with exchanges of atoms, gave main values within 0.05 eV in 25. For a vacancy and an interstitial in SiC they differed by 0.6 and 0.7 eV (19 and 66%). In 6 cases the energy at some charge differed by over 0.1 eV, so the other charges and the levels are less sure. On 67 bindings in 14 semiconductors, r²SCAN in VASP differed by 0.024 eV (2%) on average, and at most by 0.18 eV (43%), for Cu in InP. That leaves out five in which VASP ended in another spin state, and those in which it gave no value. In 58 tests of r²SCAN, PBEsol and RPBE on small cells, these settings gave forces within 0.5% of those at 600 eV with the default cores.", "doubts": ["Some of these results are doubtful; see the notes after them."], "charge": {"at_the_core": 0, "in_the_perfect_crystal": -1}, "binding_energy_eV": {"r²SCAN": 2.08, "HSE06": 2.16, "dielectric-dependent r²SCAN hybrid": 2.12}, "agreement": "All find attraction. They span 0.08 eV, or 4% of their mean size.", "by_charge": {"+3": {"r²SCAN at the core": "changes the other dislocation's bonds, probably by passing carriers to it", "r²SCAN in the perfect crystal": "leaves holes in a band"}, "+2": {"r²SCAN at the core": "not calculated", "r²SCAN in the perfect crystal": "leaves holes in a band"}, "+1": {"r²SCAN at the core": "3 C at 2.15–2.19 Å, 0.0 μB", "r²SCAN in the perfect crystal": "4 C at 2.11–2.14 Å, 0.0 μB", "binding_eV": {"r²SCAN": 4.13}}, "0": {"r²SCAN at the core": "3 C at 2.16–2.20 Å, 1.0 μB", "r²SCAN in the perfect crystal": "4 C at 2.11–2.15 Å, 1.0 μB", "binding_eV": {"r²SCAN": 3.16, "HSE06": 3.37}}, "−1": {"r²SCAN at the core": "3 C + 1 Si at 2.21–2.57 Å, 0.0 μB", "r²SCAN in the perfect crystal": "4 C at 2.12–2.13 Å, 0.0 μB", "binding_eV": {"r²SCAN": 1.87, "HSE06": 1.86}}, "−2": {"r²SCAN at the core": "3 C + 1 Si at 2.21–2.59 Å, 1.0 μB, but not stable while the clean core is neutral, so the core itself may hold these carriers", "r²SCAN in the perfect crystal": "not calculated"}}, "charge_levels": {"about": "Transitions between the charges that count, in eV above the perfect crystal's valence edge, so with no shallow, hydrogen-like ones. HSE06 has only the charges that r²SCAN makes stable, or nearly so, in or near its gap, at the core or in the crystal. The core's are given only within the window in which the clean core stays neutral, as judged by the clean array's bands and by opening a bond to trap two carriers.", "r²SCAN": {"crystal's_gap": 2.61, "in_the_perfect_crystal": {"0/−1": 0.22}, "window": [0.57, 1.74], "at_the_core": {"+1/0": 0.92, "0/−1": 1.51}, "binding_eV_with_the_Fermi_level_at_the_window's_ends": [3.17, 1.87]}, "HSE06": {"crystal's_gap": 3.14, "in_the_perfect_crystal": {"0/−1": 0.36}, "window": [0.59, 2.27], "at_the_core": {"+1/0": 1.36, "0/−1": 1.86}, "binding_eV_with_the_Fermi_level_at_the_window's_ends": [3.91, 1.86]}}, "by_place": {"about": "r²SCAN's binding at each unlike place that it relaxed, with the charge −1 there and in the perfect crystal. The crystal has hexagonal and cubic sites, and the reference is the lower, so a place of the other sort includes their difference.", "columns": ["x from the core's middle (Å)", "y", "the clean site's volume (% over the crystal's)", "nearest atoms", "binding (eV)"], "rows": [[1.9, 0.9, 13.7, "3 C + 1 Si at 2.21–2.57 Å", 1.87], [1.9, 0.8, 13.7, "3 C at 2.16–2.20 Å", 1.84], [2.8, -1.9, 13.1, "4 C at 2.18–2.23 Å", 1.62], [1.8, 0.8, 13.7, "4 C at 2.18–2.25 Å", 1.62], [-0.8, 1.5, 11.2, "3 C + 1 Si at 2.11–2.63 Å", 0.74], [0.2, -2.3, 15.4, "3 C at 2.12–2.18 Å", 0.01], [-1.0, -0.7, 12.9, "3 C + 1 Si at 2.12–2.38 Å", -0.09], [-8.5, -8.2, 0.4, "4 C at 2.12–2.13 Å", -0.09, "between the dislocations"], [-1.5, -5.4, -5.7, "4 C at 2.08–2.12 Å", -0.85]]}, "structures_in_r²SCAN": {"about": "Of the main states. Atoms are given in Å from the guest, with z along the line, and at the core y normal to (0001). The crystal's nearest neighbours are 1.89 Å apart. A Löwdin charge depends on its basis, and suits only a comparison of the two places.", "clean_core": {"period_ang": 3.08, "in_6.16_ang_of_line": {"rings_of_3_4_5_or_7_atoms": {"5": 6, "7": 10}, "atoms_without_their_four_usual_neighbours": {"Si bonded to 3 C and 1 Si": 8}}, "shortest_and_longest_bonds_ang": {"Si–C": [1.82, 2.07], "Si–Si": [2.26, 2.51]}, "least_and_greatest_bond_angle_deg": [85, 136]}, "at_the_core": {"ang_from_the_core's_middle": 2.1, "side": "away from the extra half-plane (stretched)", "clean_site's_Voronoi_volume_percent_over_the_crystal's": 13.7, "clean_site's_neighbours": {"C": 4}, "electron's_potential_energy_at_the_clean_site_over_the_far_atoms'_eV": -0.33, "nearest_atoms": "3 C at 2.16–2.20 Å", "ang_off_its_site": 0.12, "host_atoms_that_moved_over_0.3_bonds": 2, "Lowdin_charge_e": 0.68, "moment_added_to_the_cell_muB": 1.0, "atoms": ["In 0.00 0.00 0.00", "C 0.96 -0.92 1.70", "C 0.92 -0.92 -1.72", "C 0.09 2.20 0.01", "Si 0.03 -0.03 3.10", "Si -0.01 -0.02 -3.12", "Si 2.76 -0.20 -1.57", "Si 2.77 -0.20 1.55", "Si 1.95 2.53 0.01", "C -3.28 0.26 0.01", "Si -0.70 2.85 -1.55", "Si -0.69 2.86 1.58"]}, "in_the_perfect_crystal": {"nearest_atoms": "4 C at 2.12–2.13 Å", "ang_off_its_site": 0.01, "host_atoms_that_moved_over_0.3_bonds": 0, "Lowdin_charge_e": 0.66, "moment_added_to_the_cell_muB": 0.0, "charge_correction_eV": 0.08, "atoms": ["In 0.00 0.00 0.00", "C -1.01 -0.72 -1.73", "C -1.01 -0.72 1.73", "C 2.00 -0.72 0.00", "C 0.00 2.13 0.00", "Si -0.03 -0.02 -3.10", "Si -0.03 -0.02 3.10", "Si 2.70 -0.02 -1.54", "Si 2.70 -0.02 1.54", "Si 1.78 2.56 0.00", "Si -2.69 -0.02 1.57", "Si -2.69 -0.02 -1.57", "Si -0.89 2.56 -1.54", "Si -0.89 2.56 1.54", "Si 1.81 -2.54 0.00", "Si -0.91 -2.54 1.57", "Si -0.91 -2.54 -1.57"]}}, "notes_on_the_results": {"doubts": ["With the guest replaced by Si again, the dislocation relaxed up to 0.34 eV below the clean cell in r²SCAN. In every method such a fall is taken off the binding of each state whose core has changed in that way, which for the main one is 0.34 eV in r²SCAN, 0.34 eV in HSE06 and 0.41 eV in the dielectric-dependent r²SCAN hybrid. A state that is only about halfway there is unsure by the whole fall, and a level includes any difference between its two charges' falls."]}, "run_times": ["r²SCAN relaxation of the host alone in the dipole's cell, with a search for lower electronic states, in our DFT code (720 atoms): 504 s on 16 vCPUs (AMD EPYC).", "a search of a defect's sites and shapes, with the learned potential PET-MAD, 2 runs (720 to 768 atoms): 250 to 449 s each on 16 vCPUs (AMD EPYC).", "r²SCAN relaxation of the defect in the dipole's cell, with a search for lower electronic states, in our DFT code, 22 runs (720 atoms): 24 to 59 s each on one H100.", "relaxations with a learned potential, and not DFT, 10 runs (720 to 768 atoms): 5 to 15 s each on one shared H100.", "r²SCAN relaxation of the host after the guest has left, in the dipole's cell, with a search for lower electronic states, in our DFT code, 4 runs (720 atoms): 23 to 33 s each on one H100.", "HSE06 single point of the defect in the dipole's cell, with a search for lower electronic states, in our DFT code, 4 runs (720 atoms): 42 to 49 s each on one H100.", "HSE06 single point of the host alone in the dipole's cell, with a search for lower electronic states, in our DFT code (720 atoms): 39 s on one H200.", "HSE06 single point of the host after the guest has left, in the dipole's cell, with a search for lower electronic states, in our DFT code (720 atoms): 47 s on one H100.", "r²SCAN relaxation of carriers that the clean core traps, in the dipole's cell, with a search for lower electronic states, in our DFT code, 2 runs (720 atoms): 547 to 781 s each on 16 vCPUs (AMD EPYC).", "HSE06 single point of carriers that the clean core traps, in the dipole's cell, with a search for lower electronic states, in our DFT code (720 atoms): 39 s on one H200.", "dielectric-dependent r²SCAN hybrid single point of the defect in the dipole's cell, with a search for lower electronic states, in our DFT code (720 atoms): 65 s on one H100.", "dielectric-dependent r²SCAN hybrid single point of the host alone in the dipole's cell, with a search for lower electronic states, in our DFT code (720 atoms): 57 s on one H200.", "dielectric-dependent r²SCAN hybrid single point of the host after the guest has left, in the dipole's cell, with a search for lower electronic states, in our DFT code (720 atoms): 59 s on one H100.", "r²SCAN relaxation of the host alone in the perfect supercell, with a search for lower electronic states, in our DFT code (768 atoms): 617 s on 16 vCPUs (AMD EPYC).", "r²SCAN relaxation of the defect in the perfect supercell, with a search for lower electronic states, in our DFT code, 12 runs (768 atoms): 25 to 110 s each on one H100.", "HSE06 single point of the defect in the perfect supercell, with a search for lower electronic states, in our DFT code, 3 runs (768 atoms): 55 to 90 s each on one H100.", "HSE06 single point of the host alone in the perfect supercell, with a search for lower electronic states, in our DFT code (768 atoms): 44 s on one H200.", "dielectric-dependent r²SCAN hybrid single point of the defect in the perfect supercell, with a search for lower electronic states, in our DFT code (768 atoms): 66 s on one H100.", "dielectric-dependent r²SCAN hybrid single point of the host alone in the perfect supercell, with a search for lower electronic states, in our DFT code (768 atoms): 69 s on one H200."]}